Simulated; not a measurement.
{"formula": "Cd0.364Zn0.636Se", "space_group": "P6_3mc", "property": "random alloy", "of": {"alloy": "Cd1-xZnxSe", "x": 0.636}, "method": {"name": "r²SCAN+rVV10 on a special quasirandom cell of 88 atoms, at 0 K and without the entropy of mixing; the gap is HSE06's without spin–orbit coupling, self-consistent on one k-point, plus what a dense mesh adds in the end members, and with degenerate band edges averaged", "program": "The DFT code, and icet 4.0 for the arrangement", "known_error": "In our tests on 14 alloys of tetrahedral semiconductors, the gap (with spin–orbit coupling, where that was calculated) was on average 0.2 eV narrower than the measured one (mostly at low temperature); outside the nitrides the bowing was on average 0.1 eV off, and usually too small; and six alloys' interaction parameters lay on average 0.03 eV from those fitted to phase diagrams, usually above."}, "notes": ["The gap with spin–orbit coupling is HSE06's, less the 0.12 eV that the coupling takes from the end members' gaps in r²SCAN+rVV10, in proportion.", "The distances are means over each shared site's 4 nearest atoms.", "The formation energy is relative to hcp Zn, hcp Cd and trigonal Se.", "Our list of phases has no other structure of this formula, so none was compared."], "values": {"band_gap_eV": 2.08, "band_gap_with_spin_orbit_eV": 1.96, "gap_type": "direct", "valence_top_at": "Γ", "conduction_bottom_at": "Γ", "bowing_at_this_x_eV": 0.42, "end_members_gaps_in_this_structure_eV": {"CdSe": 1.58, "ZnSe": 2.52}, "mixing_energy_meV_per_atom": 10.7, "interaction_parameter_eV_per_shared_site": 0.093, "formation_energy_eV_per_atom": -0.778, "density_g_per_cm3": 5.48, "volume_Å3_per_atom": 24.45, "volume_above_vegards_law_percent": -0.3, "mean_nearest_neighbour_distances_Å": {"Cd–Se": 2.62, "Zn–Se": 2.46}}, "structure": {"cell": {"a": 4.1, "c": 6.72}, "sites": [[{"Cd": 0.364, "Zn": 0.636}, "2b", "1/3", "2/3", 0], ["Se", "2b", "1/3", "2/3", 0.3746]], "relaxed_in": "r²SCAN+rVV10", "starting_structure": "one between the relaxed CdSe and ZnSe, both begun in the structure of CdSe, which is a measured one from the Crystallography Open Database"}, "ground_state": {"method": "r²SCAN+rVV10", "program": "dft", "energy_above_hull_meV_per_atom": 13}, "notes_on_the_results": {"notes": ["The structure is the supercell's average, in CdSe's symmetry, and the atoms lie up to 0.26 Å from its sites. A learned potential took the relaxation's first steps, and DFT finished it."]}, "run_times": {"this_property": ["r²SCAN+rVV10 single point, 6 runs (4 atoms): from 7 s (486 k-points) to 16 s (108 k-points, spin-polarised) on 4 vCPUs, summing to 60 s.", "r²SCAN+rVV10 relaxation, 2 runs (4 atoms, 4 steps): 10 s (144 k-points) and 16 s (108 k-points) on 4 vCPUs.", "r²SCAN+rVV10 relaxation (88 atoms, 2×2×2 k-mesh, 4 steps): 22 min on 16 vCPUs (Intel Xeon).", "r²SCAN+rVV10 single point with band energies, 6 runs (4 atoms): from 3 s (144 k-points, bands at 3 k-points) to 8 s (108 k-points, bands at 64 k-points) on 4 vCPUs, summing to 33 s.", "r²SCAN+rVV10 single point with band energies (88 atoms, 1 k-point, bands at 1 k-point): 2.1 min on 16 vCPUs (AMD EPYC).", "The learned potential PET-MAD, first guess at the structure, which DFT may not use (4 atoms): 12 s on 4 vCPUs (Intel Xeon).", "The learned potential PET-MAD, relaxations of the shaken end members, with the choice of their supercell (88 atoms): 26 s on 4 vCPUs (Intel Xeon).", "HSE06 single point with band energies, 4 runs (4 atoms, bands at 1 k-point): from 18 s (196 k-points) to 43 s (22 k-points) on 16 vCPUs (AMD EPYC), summing to 1.8 min.", "icet and the learned potential PET-MAD, search for a special quasirandom structure, and its relaxation to start DFT from (88 atoms): 29 s on 4 vCPUs (Intel Xeon).", "r²SCAN+rVV10+SOC single point with band energies, 2 runs (4 atoms, 22 k-points, bands at 1 k-point): 12 to 15 s each on 4 vCPUs (AMD EPYC).", "HSE06 single point with unfolded bands (88 atoms, 1 k-point, bands at 1 k-point): 9.2 min on 32 vCPUs (AMD EPYC).", "Together these used 12 vCPU-hours.", "Its runs, timed or not, include those on its pure end members."]}}